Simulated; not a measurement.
{"formula": "ZrFe6Sn6", "space_group": "P6/mmm", "property": "altermagnetism and spin splitting", "method": {"name": "r²SCAN", "program": "dft", "known_error": "Its classing of a given order agreed with a second analysis for all 137 antiferromagnets in our tests, so it is as sure as the calculated order and structure."}, "notes": ["The values leave out spin–orbit coupling.", "The remaining notes are on the crystal's structure and ground state.", "r²SCAN puts the magnetic metals Cr, Fe and Co too low in energy beside many of their compounds, so one that has been made can seem unstable, most of all where that element is among its competing phases. r²SCAN puts grey tin, the reference for Sn, about 0.1 eV per atom too far below white tin, the metal (against the real difference in Mehl et al., arXiv:2010.07168). So a metal's formation energy can be about 0.1 eV too high for each Sn atom, as our fit to measured intermetallics also finds, with a wide scatter. That changes its energy above the hull only where elemental Sn is a competing phase.", "r²SCAN can give a metal moments that are too large, or that the real one lacks, and can choose the wrong order."], "values": {"is_altermagnet": false, "largest_spin_moment_within_a_sphere_μB": 2.71, "best_other_order_less_best_altermagnet_meV_per_magnetic_atom": -301}, "structure": {"cell": {"a": 5.361, "c": 8.937}, "sites": [["Zr", "1a", 0, 0, 0], ["Fe", "6i", 0.5, 0, 0.2478], ["Sn", "2c", "1/3", "2/3", 0], ["Sn", "2d", "1/3", "2/3", 0.5], ["Sn", "2e", 0, 0, 0.328]], "relaxed_in": "r²SCAN", "starting_structure": "a calculated one from the Materials Project"}, "ground_state": {"method": "r²SCAN", "program": "dft", "energy_above_hull_meV_per_atom": 59, "magnetic_order": "antiferromagnetic"}, "notes_on_the_results": {"notes": ["In the calculated order, spins are parallel out to 2.68 Å, and opposed in all of the Fe–Fe pairs at 4.43 Å and in all at 4.51 Å. The real crystal's pattern can be another.", "It isn't an altermagnet, since an inversion takes one spin's atoms to the other's, which makes the two spins' bands the same at every k-point. Of the orders that were searched, the best altermagnet lies 301 meV per Fe higher. That compares the best order of each sort on the structure and k-points of the search's rougher runs, and so leaves out what each gains by relaxing."]}}